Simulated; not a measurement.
{"formula": "BaCa2SnBr8", "space_group": "P2/m", "property": "electric field gradients and quadrupole couplings", "method": {"name": "r²SCAN+rVV10", "program": "dft", "known_error": "In our tests on 74 crystals, 83 quadrupole couplings of various elements lay typically 10% from the measured ones, and within 25% four times in five, though small ones can be far off."}, "notes": ["The gradients are for atoms at rest. Vzz is the tensor's principal value of largest size. A coupling is the size of eQVzz/h, for the isotope's tabulated quadrupole moment Q (Stone, IAEA, INDC(NDS)-0833, 2021). A site's number counts its element's sites in the structure's order.", "Spin–orbit coupling is left out, which can move the gradients at and beside Sn. In our tests it moved some heavy elements' by next to nothing, and Bi's in Bi₂Se₃ by over half.", "The remaining notes are on the crystal's structure and ground state.", "The gap of a halide in r²SCAN+rVV10 is typically 25 to 35% too narrow, by our tests.", "With spin–orbit coupling a gap in r²SCAN+rVV10 is usually too narrow, so it needn't be nearer the real one than the gap without."], "caution": "Some of these results are doubtful; see the notes after them.", "values": {"sites": {"Ba": {"Vzz_1e21_V_per_m2": 2.43, "asymmetry": 0.76, "isotope": "137Ba", "quadrupole_coupling_size_MHz": 13.9, "highest_NQR_line_MHz": 7.57}, "Ca": {"Vzz_1e21_V_per_m2": 0.94, "asymmetry": 0.4, "isotope": "43Ca", "quadrupole_coupling_size_MHz": 0.926, "highest_NQR_line_MHz": 0.195}, "Sn": {"Vzz_1e21_V_per_m2": 3.07, "asymmetry": 0.28}, "Br1": {"Vzz_1e21_V_per_m2": -7.77, "asymmetry": 0.57, "Vzz_axis": "at 80° to its shortest bond (to Ca)", "isotope": "79Br", "quadrupole_coupling_size_MHz": 58.0, "highest_NQR_line_MHz": 30.6}, "Br2": {"Vzz_1e21_V_per_m2": -15.0, "asymmetry": 0.85, "Vzz_axis": "at 80° to its shortest bond (to Ca)", "isotope": "79Br", "quadrupole_coupling_size_MHz": 112, "highest_NQR_line_MHz": 62.2}, "Br3": {"Vzz_1e21_V_per_m2": 14.3, "asymmetry": 0.65, "Vzz_axis": "at 34° to its shortest bond (to Ca)", "isotope": "79Br", "quadrupole_coupling_size_MHz": 107, "highest_NQR_line_MHz": 57.0}}}, "structure": {"cell": {"a": 6.751, "b": 8.923, "c": 7.015, "beta": 90.38}, "sites": [["Ba", "1a", 0, 0, 0], ["Ca", "2l", 0.5, 0.2562, 0.5], ["Sn", "1b", 0, 0.5, 0], ["Br", "2m", 0.2662, 0, 0.6273], ["Br", "2n", 0.2567, 0.5, 0.6486], ["Br", "4o", 0.2649, 0.2666, 0.1563]], "relaxed_in": "r²SCAN+rVV10", "starting_structure": "a calculated one from the Alexandria database"}, "ground_state": {"method": "r²SCAN+rVV10", "program": "dft", "energy_above_hull_meV_per_atom": 63, "magnetic_order": "none"}, "notes_on_the_results": {"notes": ["By Löwdin's projections, Br1's p orbital along the axis of Vzz holds 1.89 electrons, and the two across it 1.81 each on average; Br2's p orbital along the axis of Vzz holds 1.91 electrons, and the two across it 1.78 each on average; Br3's p orbital along the axis of Vzz holds 1.72 electrons, and the two across it 1.86 each on average. These counts move charge from anions to cations, so they compare only between sites with like neighbours, and to about 0.03 electron. In our tests an imbalance of under 0.2 electron followed the gradient poorly.", "Where the asymmetry is near 1, Vzz's sign and axis say little."]}, "run_times": {"this_property": ["r²SCAN+rVV10 single point with electric field gradients (12 atoms, 96 k-points): 12 s on 16 vCPUs (Intel Xeon).", "r²SCAN+rVV10 single point (12 atoms, 96 k-points): 16 s on 16 vCPUs (Intel Xeon).", "Together these used 7.5 vCPU-minutes."]}}